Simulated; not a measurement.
{"formula": "Hf4SnGe", "space_group": "P4/mcc", "property": "orbital make-up of the electronic states", "method": {"name": "r²SCAN, with Löwdin's projections of the states", "program": "our DFT code", "known_error": "In our tests on 61 crystals, our DFT code and VASP agreed within 0.05 eV on a centre and 1 point on a share nine times in ten, but another choice of orbitals often changes a share by 10 to 60% of itself, and typically moves a centre by 0.1 eV, or by 0.3 for an early metal's d and 0.7 for a metal's p."}, "notes": ["Our DFT code projects the states on free atoms' orbitals, made orthogonal by Löwdin's method, and our own script averages over energy, so counts and shares are approximate.", "A shell's centre is the mean energy of the middle 80% of its filled states, over all its element's atoms, and its marks are the means around their 10% and 90% points. Its count includes its share of the bonds, so a formally empty shell has one too.", "Energies are from the Fermi level, and states are counted down to −17 eV. A shell may have gaps between its marks, so its centre is a mean and needn't be a level. Weight in a distant band can pull a mark far out, and the centre too.", "Densities of states are of both spins, and are converged to about 5%, except beside narrow peaks and in dips. Those at the Fermi level are averaged over about 0.1 eV, so beside a steep edge they take in its tail.", "The rest of the states lies in shells that aren't named, such as most elements' outer s, or in no orbital, as between the atoms. Most metals' empty p shells aren't projected on, so their neighbours' counts and shares take in part of that weight.", "These states are calculated without spin–orbit coupling, which would split Hf 5d and Sn 5p."], "structure": {"cell": {"a": 6.73, "c": 5.466}, "sites": [["Hf", "8m", 0.1625, 0.3571, 0], ["Sn", "2a", 0, 0, 0.25], ["Ge", "2c", 0.5, 0.5, 0.25]], "relaxed_in": "r²SCAN", "starting_structure": "a calculated one from the Alexandria database"}, "values": {"filled_shells": {"Hf 5d": {"electrons_per_atom": 3.1, "centre_eV": -1.6, "lower_mark_eV": -5.1, "upper_mark_eV": -0.5}, "Sn 5s": {"electrons_per_atom": 1.2, "centre_eV": -8.34, "lower_mark_eV": -10.4, "upper_mark_eV": -3.5}, "Sn 5p": {"electrons_per_atom": 3.0, "centre_eV": -3.38, "lower_mark_eV": -7.2, "upper_mark_eV": -1.2}, "Ge 4s": {"electrons_per_atom": 1.3, "centre_eV": -9.23, "lower_mark_eV": -11.1, "upper_mark_eV": -4.8}, "Ge 4p": {"electrons_per_atom": 3.0, "centre_eV": -3.35, "lower_mark_eV": -6.6, "upper_mark_eV": -1.3}}, "states_at_the_fermi_level_per_eV_per_atom": 0.36, "mean_states_per_eV_per_atom_in_ranges_from_the_fermi_level": {"−1.5 to 0 eV": 0.99, "−0.3 to 0 eV": 0.41, "0 to 0.3 eV": 0.29, "0 to 1.5 eV": 0.45}, "shares_at_the_fermi_level_percent": {"Hf 5d": 85, "Sn 5p": 4, "Ge 4p": 4, "the rest": 7}, "states_at_the_fermi_level_per_eV_per_atom_of_its_element": {"Hf 5d": 0.46, "Sn 5s": 0.011, "Sn 5p": 0.088, "Ge 4s": 0.006, "Ge 4p": 0.076}}, "ground_state": {"method": "r²SCAN", "program": "our DFT code", "energy_above_hull_meV_per_atom": 52, "magnetic_order": "none"}, "notes_on_the_results": {"notes": ["Within 1.5 eV of the Fermi level the density of states, per eV and atom and averaged over about 0.1 eV, is highest (1.61) at −0.90 eV. It stays above half of that from −1.43 to −0.48 eV. Within 1.5 eV of the Fermi level it is lowest (0.29) at +0.15 eV."]}, "run_times": {"this_property": ["Our DFT code, r²SCAN single point with density of states (12 atoms, 252 k-points, 1,200-point k-mesh for the density of states): 58 s on 16 vCPUs (Intel Xeon)."]}}